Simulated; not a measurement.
{"formula": "Na5CoO2Te", "space_group": "P4/mmm", "property": "Bader charges", "method": {"name": "r²SCAN, with Bader's analysis of the density", "program": "our DFT code", "known_error": "In our tests on over 100 crystals, our DFT code's and VASP's mean charges of an element differed by 0.01 e in the median, and by about 0.3 e at most, in perchlorates, where our DFT code's match a calculation with all the electrons."}, "notes": ["A Bader charge is not an oxidation state: in a salt it's usually smaller, and in an alloy it also counts how the atoms share the space.", "Our own script averages the atoms' charges, and gives any maximum of the density on a bond between two like atoms of a non-metal or metalloid to those atoms.", "The values leave out spin–orbit coupling.", "The remaining notes are on the crystal's structure and ground state.", "r²SCAN can choose the wrong magnetic order, or give one to a crystal that really has none."], "caution": "The crystal's structure or ground state is in some doubt; see the notes after the results.", "values": {"mean_charges_e": {"Na": 0.84, "Co": 0.22, "O": -1.39, "Te": -1.63}, "mean_basin_volumes_Å3": {"Na": 10.1, "Co": 36.4, "O": 18.9, "Te": 59.1}}, "structure": {"cell": {"a": 4.746, "c": 8.155}, "sites": [["Na", "1a", 0, 0, 0], ["Na", "4i", 0, 0.5, 0.2663], ["Co", "1b", 0, 0, 0.5], ["O", "2g", 0, 0, 0.2871], ["Te", "1c", 0.5, 0.5, 0]], "relaxed_in": "r²SCAN", "starting_structure": "a calculated one from the Alexandria database"}, "ground_state": {"method": "r²SCAN", "program": "our DFT code", "energy_above_hull_meV_per_atom": 0, "magnetic_order": "antiferromagnetic"}, "notes_on_the_results": {"notes": ["The remaining notes are on the crystal's structure and ground state.", "Without a U, the gap in r²SCAN of a compound with moments on an open d shell can be several times too narrow."]}, "run_times": {"this_property": ["Our DFT code, r²SCAN single point with Bader charges (18 atoms, 128 k-points, spin-polarised): 23 s on 16 vCPUs (Intel Xeon)."]}}